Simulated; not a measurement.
{"formula": "Zn2TiF8", "space_group": "C2/m", "property": "Seebeck coefficient against doping and temperature", "of": {"carriers": "electrons"}, "method": {"name": "Boltzmann equation at a constant relaxation time, on r²SCAN's bands with spin–orbit coupling", "program": "The DFT code and BoltzTraP2 26.3.1", "known_error": "In our only tests with gaps over 1 eV in r²SCAN, on three oxides and TiCoSb, whose gaps reach 2.2 eV, it fell short of all 14 measured coefficients, typically by a third."}, "notes": ["BoltzTraP2 interpolated the bands from 345 k-points that symmetry leaves distinct, and misses further points near the edges by about 1 meV.", "Each mass is that of one parabolic band with as many electrons and the same conductivity or Seebeck coefficient.", "The values without an axis are for grains of all orientations side by side. In so low a symmetry the axes are the conductivity's principal ones, which are found anew at each doping and temperature.", "While one sign of carrier conducts, the coefficient depends on how the relaxation time changes with energy, and not on its length. The second set of values has scattering in proportion to the density of states, which in doped crystals missed measurements by more, nearly always falling short, and sometimes had the wrong sign.", "Doping only moves the Fermi level in the static crystal's bands, which is crude at 10²¹ per cm³. Phonon drag and polarons are left out, and whether the crystal can be so doped or so heated isn't calculated.", "The remaining notes are on the crystal's structure and ground state.", "The gap of a halide in r²SCAN is typically 25 to 35% too narrow, by our tests."], "caution": "Some of these results are doubtful; see the notes after them.", "structure": {"cell": {"a": 9.083, "b": 6.737, "c": 4.235, "beta": 92.5}, "sites": [["Zn", "4i", 0.3784, 0, 0.7343], ["Ti", "2a", 0, 0, 0], ["F", "4i", 0.164, 0, 0.7459], ["F", "4i", 0.4006, 0, 0.2475], ["F", "8j", 0.0971, 0.1995, 0.2355]], "relaxed_in": "r²SCAN", "starting_structure": "a calculated one from the Alexandria database"}, "values": {"net_doping_per_cm3": [1e+18, 1e+19, 1e+20, 1e+21], "seebeck_coefficient_microvolt_per_K": {"300 K": [-718, -520, -324, -145], "600 K": [-804, -606, -408, -213], "900 K": [-844, -645, -447, -248]}, "seebeck_coefficient_with_scattering_by_density_of_states_microvolt_per_K": {"300 K": [-642, -443, -248, -71], "600 K": [-744, -546, -348, -154], "900 K": [-798, -599, -401, -203]}, "seebeck_coefficient_by_axis_microvolt_per_K": {"best conducting": {"300 K": [-718, -519, -324, -145], "600 K": [-806, -608, -410, -215], "900 K": [-846, -647, -449, -251]}, "second": {"300 K": [-707, -508, -312, -132], "600 K": [-809, -610, -412, -216], "900 K": [-842, -644, -446, -246]}, "third": {"300 K": [-731, -533, -337, -157], "600 K": [-798, -599, -401, -207], "900 K": [-841, -643, -444, -247]}}, "conductivity_over_relaxation_time_1e18_per_ohm_m_s": {"300 K": [0.0032, 0.032, 0.31, 2.5], "600 K": [0.0015, 0.015, 0.15, 1.3], "900 K": [0.00086, 0.0086, 0.086, 0.79]}, "conductivity_over_relaxation_time_by_axis_1e18_per_ohm_m_s": {"best conducting": {"300 K": [0.004, 0.04, 0.39, 3.1], "600 K": [0.0019, 0.019, 0.19, 1.7], "900 K": [0.0011, 0.011, 0.11, 1.0]}, "second": {"300 K": [0.003, 0.03, 0.29, 2.2], "600 K": [0.0013, 0.013, 0.13, 1.2], "900 K": [0.00076, 0.0076, 0.075, 0.7]}, "third": {"300 K": [0.0026, 0.026, 0.25, 2.2], "600 K": [0.0013, 0.013, 0.13, 1.1], "900 K": [0.00074, 0.0073, 0.073, 0.67]}}, "fermi_level_above_the_conduction_band_bottom_eV": {"300 K": [-0.16, -0.1, -0.04, 0.04], "600 K": [-0.39, -0.27, -0.15, -0.03], "900 K": [-0.65, -0.47, -0.29, -0.11]}, "conductivity_mass_in_electron_masses": {"300 K": [8.8, 8.9, 9.1, 11], "600 K": [19, 19, 19, 21], "900 K": [33, 33, 33, 35]}, "seebeck_mass_in_electron_masses": {"300 K": [5.7, 5.7, 5.7, 5.8], "600 K": [5.6, 5.6, 5.5, 5.4], "900 K": [5.0, 5.0, 5.0, 4.8]}, "highest_power_factor_over_relaxation_time_1e10_W_per_m_K2_s": {"300 K": 5.4, "600 K": 6.0, "900 K": 4.9}, "doping_at_that_power_factor_per_cm3": {"300 K": 7e+20, "600 K": 1e+21, "900 K": 1e+21}, "seebeck_coefficient_at_that_power_factor_microvolt_per_K": {"300 K": -172, "600 K": -213, "900 K": -248}, "gap_of_these_bands_eV": 3.96}, "ground_state": {"method": "r²SCAN", "program": "dft", "energy_above_hull_meV_per_atom": 59, "magnetic_order": "none"}, "notes_on_the_results": {"notes": ["The electrons are so heavy that they may hop rather than move in bands, which the calculation assumes.", "The bands have a gap of 3.96 eV, against a gap of 3.97 eV without spin–orbit coupling.", "Within 0.3 eV of their bottom, the conduction bands have minima at Γ (one valley), at the zone-boundary point k = (1, 0, 0) (one valley, 0.17 eV higher), at the zone-boundary point k = (0, 0, 0.5) (one valley, 0.21 eV higher) and at the zone-boundary point k = (0.5, 0.5, −0.5) (one valley, 0.27 eV higher). Here k is in the reciprocal axes of the conventional cell. Valleys with a barrier of under 15 meV between them count as one.", "The highest power factor is sought among the dopings of 10¹⁷ to 10²¹ per cm³ that give the coefficient the carriers' own sign, and leave the Fermi level within 0.5 eV of the gap. At 600 and 900 K it is still rising at one of those limits."]}, "run_times": {"this_property": ["r²SCAN+SOC single point with band energies, 3 runs (11 atoms, 80 k-points): from 14 s (bands at 86 k-points) to 50 s (bands at 241 k-points) on 16 vCPUs (Intel Xeon), summing to 78 s.", "BoltzTraP2, band interpolation and Boltzmann transport (11 atoms, 10 bands, 345 irreducible k-points): 10 s on 4 vCPUs (Intel Xeon).", "BoltzTraP2, band interpolation and search for valleys (11 atoms, 10 bands, 345 irreducible k-points): 5 s on 4 vCPUs (Intel Xeon).", "Together these used 22 vCPU-minutes."]}}